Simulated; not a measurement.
{"formula": "Rh2VIn", "space_group": "P4/mmm", "property": "magnetocrystalline anisotropy and orbital moments", "method": {"name": "r²SCAN with spin–orbit coupling, in the projected form, by second variation, summed by tetrahedra", "program": "dft", "known_error": "On 20 ferromagnetic metals in our tests, given their measured structures and orders, it had the measured easy direction for 16 and the anisotropy constant within a factor of two for 10, but another order can reverse its sign. r²SCAN has no unique form for spins that can tilt. On 60 random magnets with small cells, in the DFT code but with smearing, older PAW data and coarser k-meshes, the spin–orbit part in its multicollinear form, which we trust less, differed from the projected form's by a median of 21%, and had the other sign for 6. In the projected form, second variation came within 10% of self-consistent runs for 56 of the 58 of those that had both."}, "notes": ["The anisotropy is for 0 K, and includes the dipolar energy. We haven't tested the orbital moments against measurements.", "The remaining notes are on the crystal's structure and ground state.", "r²SCAN can give a metal moments that are too large, or that the real one lacks, and can choose the wrong order."], "caution": "The crystal's structure or ground state is in some doubt; see the notes after the results.", "structure": {"cell": {"a": 2.909, "c": 7.116}, "sites": [["Rh", "2g", 0, 0, 0.2244], ["V", "1c", 0.5, 0.5, 0], ["In", "1d", 0.5, 0.5, 0.5]], "relaxed_in": "r²SCAN", "starting_structure": "a calculated one from the Alexandria database"}, "values": {"anisotropy_constant_MJ_per_m3": 0.099, "anisotropy_energy_meV_per_magnetic_atom": 0.037, "easy_axis": "b", "hard_axis": "c", "direction_is_clear_of_the_k_point_error": true, "orbital_moments_μB": {"spins along b": {"V": -0.001}, "spins along a": {"V": 0.007}}}, "ground_state": {"method": "r²SCAN", "program": "dft", "energy_above_hull_meV_per_atom": 20, "magnetic_order": "antiferromagnetic"}, "notes_on_the_results": {"notes": ["In the calculated order, spins are opposed in 1/4 of the V–V pairs at 2.91 Å and in half at 4.11 Å. The real crystal's pattern can be another.", "Spin–orbit coupling is added to the collinear state by second variation. In r²SCAN the spin moments within atomic spheres are V ±0.93 μB.", "The easiest direction is b. Spins along a cost 0.0373 meV per magnetic atom more, and along c, the hardest, 0.0797. The barrier between the first two is K = 0.099 MJ/m³, to within about 0.017 from the k-points and how they are summed. The order has less symmetry than the crystal, and this is for the domain whose spins are reversed by the shortest step along b and kept by that along a.", "In meV per magnetic atom, the energy along a less that along b is made of +0.045 from spin–orbit coupling in second variation with smearing, +0.001 from removing the smearing and −0.008 from the dipolar fields between the atoms (without a sample's shape). Half the change in each element's spin–orbit energy is Rh +0.023, V +0.013, In +0.005. That splits what two elements cause together equally between them, and would add up to the first part if second order were exact.", "Orbital moments are means over a site's atoms, projected on orthogonalised (Löwdin) atomic orbitals, in second variation, and positive where parallel to the atom's spin.", "The dipolar part is summed over the spin density of the run without spin–orbit coupling. It leaves out each atom's field on itself, taking an atom to be all the points that lie nearest to it.", "In its projected form, r²SCAN sees the spin density only along the direction that is being tested, so a tilt of the spins away from that direction has no exchange field.", "The finest k-mesh has 1,600 points. The directions' energies are summed on it by tetrahedra, which have no smearing but converge more slowly with the k-mesh. The density, the spin and orbital moments and the elements' shares have a Gaussian smearing of 0.1 eV. The PAW data and the cutoff, of 495 eV, are the defaults of the DFT code.", "The remaining notes are on the crystal's structure and ground state.", "In its magnetic order, a distortion shifts atoms by up to 0.09 Å, which is averaged out in the structure that is given."]}, "run_times": {"this_property": ["r²SCAN single point (16 atoms, 200 k-points, spin-polarised): 44 s on 8 vCPUs (Intel Xeon).", "NumPy and SciPy, dipolar sum over the spin density: 8 s on 8 vCPUs (Intel Xeon).", "r²SCAN single point with force-theorem magnetic anisotropy, continued from the converged state (16 atoms, 200 k-points, 1,600-point k-mesh for the non-self-consistent bands, spin-polarised): 6.8 min on 8 vCPUs (Intel Xeon).", "Together these used 62 vCPU-minutes."]}}